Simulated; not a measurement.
{"formula": "CsAsOF4", "space_group": "P2_1/c", "property": "effective masses", "method": {"name": "r²SCAN without spin–orbit coupling or phonons, as the bare bands' conductivity masses, averaged over each edge's carriers at 300 K", "program": "The DFT code and BoltzTraP2 26.3.1", "known_error": "We have no test on bands as narrow as its holes', whose masses depend strongly on the functional, and whose real carriers often hop as small polarons, while in our tests the electrons' masses of 12 semiconductors were 8% off HSE06's."}, "notes": ["A carrier's mass is the harmonic mean over directions.", "The distance to the next band is the least at one k-point, among the states within 0.1 eV of the edge.", "A density-of-states mass gives the effective density of states at 300 K, and can lie under the conductivity mass where a band isn't parabolic.", "Values are capped at 50 mₑ. A heavier mass is only rough, and the interpolation's noise can make it far too light.", "Coordinates of k are in the reciprocal axes of the conventional cell.", "The remaining notes are on the crystal's structure and ground state.", "The gap of a halide in r²SCAN is typically 25 to 35% too narrow, by our tests."], "structure": {"cell": {"a": 5.179, "b": 6.489, "c": 14.145, "beta": 96.16}, "sites": [["Cs", "4e", 0.0984, 0.1216, 0.1558], ["As", "4e", 0.4662, 0.609, 0.0779], ["O", "4e", 0.2968, 0.0869, 0.5053], ["F", "4e", 0.2238, 0.6168, 0.1563], ["F", "4e", 0.3009, 0.685, 0.5159], ["F", "4e", 0.3543, 0.2022, 0.854], ["F", "4e", 0.376, 0.5764, 0.8426]], "relaxed_in": "r²SCAN", "starting_structure": "a calculated one from the Materials Project"}, "values": {"electron_mass_mₑ": 0.88, "electron_masses_by_direction_mₑ": {"at 13° from c": 0.77, "along b": 0.9, "at 13° from the normal to the bc plane": 0.98}, "electron_density_of_states_mass_mₑ": 0.85, "effective_density_of_conduction_states_at_300_K_per_cm3": 2e+19, "conduction_bottom_at": "Γ", "distance_to_the_next_conduction_band_eV": 0.3, "hole_mass_mₑ": 32, "hole_masses_by_direction_mₑ": {"along a": 11, "normal to the ab plane": "over 50", "along b": "over 50"}, "hole_density_of_states_mass_mₑ": 21, "effective_density_of_valence_states_at_300_K_per_cm3": 2.3e+21, "valence_top_at": "zone-boundary point k = (0.5, 0, 0)", "distance_to_the_next_valence_band_eV": 0.0}, "ground_state": {"method": "r²SCAN", "program": "dft", "energy_above_hull_meV_per_atom": 0, "magnetic_order": "none"}, "notes_on_the_results": {"notes": ["Holes, whose edge lies at the zone-boundary point k = (0.5, 0, 0): 11.4 mₑ along a, 320 normal to the ab plane and 400 along b, with a harmonic mean of 32.1. Their density-of-states mass, with all bands and valleys, is 20.6 mₑ. At the edge's own wavevector, the next band lies 0.01 eV lower. Among the states within 0.1 eV of the edge, that vertical distance falls to zero."]}, "run_times": {"this_property": ["r²SCAN single point with band energies, 6 runs (28 atoms, 24 k-points): from 13 s (bands at 38 k-points) to 53 s (bands at 320 k-points) on 16 vCPUs (AMD EPYC), summing to 3.1 min.", "BoltzTraP2, band interpolation and Boltzmann transport (28 atoms, 8 bands, 390 irreducible k-points): 11 s on 4 vCPUs (Intel Xeon).", "Together these used 50 vCPU-minutes."]}}